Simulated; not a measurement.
{"formula": "Li2IrO3", "space_group": "C2/m", "property": "a calculation that gave no result", "of": {"calculation": "the electrons' response", "settings": {"functional": "hse06"}}, "method": {"name": "the electrons' response in HSE06, for the crystal as relaxed in r²SCAN", "program": "dft"}, "notes": ["The remaining notes are on the crystal's structure and ground state.", "With spin–orbit coupling a gap in r²SCAN is usually too narrow, so it needn't be nearer the real one than the gap without.", "r²SCAN can choose the wrong magnetic order, or give one to a crystal that really has none."], "caution": "The crystal's structure or ground state is in some doubt; see the notes after the results.", "structure": {"cell": {"a": 5.051, "b": 8.872, "c": 5.097, "beta": 108.97}, "sites": [["Li", "2a", 0, 0, 0], ["Li", "2d", 0, 0.5, 0.5], ["Li", "4g", 0, 0.3426, 0], ["Ir", "4h", 0, 0.17, 0.5], ["O", "4i", 0.2334, 0, 0.7318], ["O", "8j", 0.25, 0.1702, 0.2613]], "relaxed_in": "r²SCAN", "starting_structure": "a calculated one from the Open Quantum Materials Database"}, "ground_state": {"method": "r²SCAN", "program": "dft", "energy_above_hull_meV_per_atom": 17, "magnetic_order": "antiferromagnetic", "kind_of_order_is_decided_in_this_method": false}, "notes_on_the_results": {"notes": ["The electrons, or their response, did not reach self-consistency.", "The remaining notes are on the crystal's structure and ground state.", "The crystal lies 17 meV per atom above another structure of this formula, one built by analogy with a form of Li₂RhO₃, in space group C2/m too, with much the same sites.", "Another structure of this formula, one from the Materials Project in space group P-1, lies 8 meV per atom below the crystal.", "In the search of magnetic orders, one start lost its moments as it relaxed, and ended about 19 meV per atom below the ground state that is given, in another structure. So the crystal has a lower form.", "In its magnetic order, a distortion strains the crystal by up to 2.2% and shifts atoms by up to 0.06 Å, which is averaged out in the structure that is given.", "Without a U, the gap in r²SCAN of a compound with moments on an open d shell can be several times too narrow.", "The moments vanish in a run with spin–orbit coupling, so the magnetic order that is given may exist only without it."]}, "run_times": {"this_calculation": ["HSE06 single point, 2 runs (24 atoms, 50 k-points, spin-polarised): 51 to 73 s each on 16 vCPUs (Intel Xeon).", "HSE06 DFPT permittivity and Born charges with their ground state, stopped by an error, 2 runs (24 atoms, 50 k-points, spin-polarised): 11 to 13 min each on 32 vCPUs (Intel Xeon).", "Together these used 13 vCPU-hours."]}}